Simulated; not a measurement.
{"formula": "Ca4PtAg2", "space_group": "R-3m", "property": "orbital make-up of the electronic states", "method": {"name": "r²SCAN, with Löwdin's projections of the states", "program": "our DFT code", "known_error": "In our tests on 61 crystals, our DFT code and VASP agreed within 0.05 eV on a centre and 1 point on a share nine times in ten, but another choice of orbitals often changes a share by 10 to 60% of itself, and typically moves a centre by 0.1 eV, or by 0.3 for an early metal's d and 0.7 for a metal's p."}, "notes": ["Our DFT code projects the states on free atoms' orbitals, made orthogonal by Löwdin's method, and our own script averages over energy, so counts and shares are approximate.", "A shell's centre is the mean energy of the middle 80% of its filled states, over all its element's atoms, and its marks are the means around their 10% and 90% points. Its count includes its share of the bonds, so a formally empty shell has one too.", "Energies are from the Fermi level, and states are counted down to −12 eV. A shell may have gaps between its marks, so its centre is a mean and needn't be a level. Weight in a distant band can pull a mark far out, and the centre too.", "Densities of states are of both spins, and are converged to about 5%, except beside narrow peaks and in dips. Those at the Fermi level are averaged over about 0.1 eV, so beside a steep edge they take in its tail.", "The empty d shell of Ca is projected on for the shares, and not for the counts.", "The d shell of Ca is wide enough to take in part of the neighbours' states, so its weight at the Fermi level can be too high.", "These states are calculated without spin–orbit coupling, which would split Pt 5d."], "caution": "Some of these results are doubtful; see the notes after them.", "structure": {"cell": {"a": 5.083, "c": 25.226}, "sites": [["Ca", "6c", 0, 0, 0.1213], ["Ca", "6c", 0, 0, 0.3709], ["Pt", "3a", 0, 0, 0], ["Ag", "6c", 0, 0, 0.2493]], "relaxed_in": "r²SCAN", "starting_structure": "a calculated one from the Alexandria database"}, "values": {"filled_shells": {"Pt 5d": {"electrons_per_atom": 9.5, "centre_eV": -2.91, "lower_mark_eV": -3.4, "upper_mark_eV": -2.4}, "Ag 4d": {"electrons_per_atom": 9.9, "centre_eV": -5.3, "lower_mark_eV": -5.4, "upper_mark_eV": -5.2}}, "states_at_the_fermi_level_per_eV_per_atom": 0.54, "mean_states_per_eV_per_atom_in_ranges_from_the_fermi_level": {"−1.5 to 0 eV": 0.37, "−0.3 to 0 eV": 0.37, "0 to 0.3 eV": 0.77, "0 to 1.5 eV": 0.71}, "shares_at_the_fermi_level_percent": {"Ca 3d": 57, "Pt 5d": 2, "Ag 4d": 1, "the rest": 40}, "states_at_the_fermi_level_per_eV_per_atom_of_its_element": {"Ca 3d": 0.54, "Pt 5d": 0.074, "Ag 4d": 0.019}}, "ground_state": {"method": "r²SCAN", "program": "our DFT code", "energy_above_hull_meV_per_atom": 94, "magnetic_order": "none"}, "notes_on_the_results": {"notes": ["Within 1.5 eV of the Fermi level the density of states, per eV and atom and averaged over about 0.1 eV, is highest (1.07) at +1.40 eV. Within 1.5 eV of the Fermi level it is lowest (0.14) at the lower end of that range.", "The rest of the states lies in shells that aren't named, such as most elements' outer s, or in no orbital, as between the atoms. At the Fermi level it is so large that the named shells are a poor description. Most metals' empty p shells aren't projected on, so their neighbours' counts and shares take in part of that weight."]}, "run_times": {"this_property": ["Our DFT code, r²SCAN single point with density of states, 2 runs (7 atoms, 8×8×8 k-mesh, 15×15×15 k-mesh for the density of states): 31 to 32 s each on 16 vCPUs (Intel Xeon).", "Of these, the runs added for the analysis of the shells (methods run: r²SCAN) used 8.5 vCPU-minutes.", "Of these, the runs added for the analysis of the Fermi level (methods run: r²SCAN) used 8.3 vCPU-minutes.", "A calculation may also rest on runs that weren't added for it."]}}